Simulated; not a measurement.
{"formula": "YSb", "space_group": "Fm-3m", "property": "relaxed structure and ground state", "method": {"name": "MS2", "program": "VASP 6.6.1", "in_general": "The crystal is relaxed with density functional theory in VASP, a plane-wave PAW code, using MS2, a meta-GGA functional, with spin. DFT starts from a learned potential's guess (PET-MAD or PET-OMat) where that lies near the starting structure, and from the starting structure too where the guess goes far. A few collinear magnetic orders are tried wherever a moment survives, and the relaxation keeps the starting symmetry unless such an order lowers it. All this is at 0 K, for perfectly ordered crystals, without zero-point energy, spin–orbit coupling, a Hubbard U or long-range dispersion forces. VASP gives the energies, forces and stresses, and our own optimiser moves the atoms and the cell, with the stress corrected for the finite cutoff. In our tests, runs on one structure settled in states up to 0.17 eV per atom apart, and volumes were up to 8% too small."}, "values": {"volume_Å3_per_atom": 29.42, "density_g_per_cm3": 5.95, "formation_energy_eV_per_atom": -1.209, "band_gap_eV": 0.0, "magnetic_order": "none"}, "structure": {"cell": {"a": 6.174}, "sites": [["Y", "4a", 0, 0, 0], ["Sb", "4b", 0.5, 0.5, 0.5]], "relaxed_in": "MS2", "starting_structure": "a measured one from the Crystallography Open Database", "before_relaxation": {"space_group": "Fm-3m", "cell": {"a": 6.164}, "sites": [["Y", "4a", 0, 0, 0], ["Sb", "4b", 0.5, 0.5, 0.5]]}}, "measured": ["Measured at an unlisted temperature: a = 6.164 Å (Schmidt and McMasters, Journal of the Less-Common Metals 21, 415, 1970; COD 1539216). The relaxed volume is 0.5% larger."], "notes_on_the_results": {"notes": ["Relaxed YSb: space group Fm-3m, 2 atoms in the primitive cell, 29.42 Å³ per atom, 5.95 g/cm³", "Neighbours: Y has 6 Sb at 3.09 Å [octahedron]. Sb has 6 Y at 3.09 Å [octahedron].", "Formation energy: −1.209 eV per atom, from hcp Y (space group P6_3/mmc, ferromagnetic in MS2, unlike the real metal) and rhombohedral Sb (space group R-3m).", "Magnetism: no moments. No lower state came from starting with parallel spins.", "Band gap (MS2): none, so it is a metal. Its electrons could fill whole bands, but these overlap the next by at least 1.14 eV. The density of states at the Fermi level, averaged over about 0.1 eV, is 0.14 per eV per atom."]}, "run_times": {"this_calculation": ["VASP, MS2 single point, 3 runs (2 atoms, light settings): from 33 s (9×9×9 k-mesh) to 83 s (9×9×9 k-mesh, spin-polarised) on 4 vCPUs (AMD EPYC), summing to 2.7 min.", "The learned potential PET-OMat, finite-difference Hessian to precondition DFT's relaxation, 2 runs (2 atoms): 7 to 10 s each on 4 vCPUs (AMD EPYC).", "VASP, MS2 relaxation, 2 runs (2 atoms, 3 steps): 2.0 min (9×9×9 k-mesh) and 3.5 min (12×12×12 k-mesh) on 4 vCPUs (AMD EPYC).", "VASP, MS2 single point with band energies (2 atoms, 9×9×9 k-mesh, bands at 72 k-points): 1.8 min on 4 vCPUs (AMD EPYC).", "Together these used 41 vCPU-minutes."]}}